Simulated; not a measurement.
{"property": "how strain changes a hop's barrier", "host": "3C-SiC", "formula": "SiC", "defect": "an interstitial Ti", "symbol": "Ti_i", "method": "Plane-wave PAW DFT, in a supercell of 256 sites with one k-point away from Γ, Gaussian smearing of 0.01 eV and no symmetry, at 0 K and without vibrations, dispersion or spin–orbit coupling. The starts are the lowest form and the highest saddle of the lowest path for long-range travel that a search with elastic bands had found in r²SCAN, without strain and with an older build. r²SCAN relaxed the atoms to 0.005 eV/Å without strain, and to 0.01 at each strain of the series. The saddle, to twice those forces, came from a minimum-mode search that tested its curvature and order once but not its ends, and was mostly followed by relaxations across that mode and our own Newton steps along it. HSE06 and PBEsol each moved the atoms again, without strain. Each method has its own lattice and elastic constants, and its cutoff's middle is 450 eV in r²SCAN, 390 eV in HSE06 and 390 eV in PBEsol. Each relaxed cell was searched for lower electronic states. A strained one starts from the unstrained structure and magnetic order, so another form may come lower under strain. Dipoles come from the stress less the perfect supercell's, averaged over the defect's own symmetry. Charged formation energies have Kumagai and Oba's correction, with r²SCAN's static permittivity and its slope in the strain. Their dipoles take the band edge's own slope, in place of the program's estimated offset. A barrier is a plain difference of energies.", "known_error": "This kind missed its check against measurements. The main methods missed five measured migration volumes, all small, by 93% of their mean size on average. Only one was in a host with a gap, germanium, where r²SCAN has the right sign but over twice the size. No saddle's anisotropy was checked. A migration volume can depend on the supercell's size, mostly in oxides and Ge. In r²SCAN a larger supercell changed 13 of 77 migration volumes by over 10% and 0.5 Å³, with a median of 19% among those. Ten of them were among the 32 in oxides, and two among the five in Ge.", "definitions": "Strain and stress are positive in tension. The conventional cell's a lies along x and its b in the plane of x and y, and tensors are listed as xx, yy, zz, yz, xz and xy. The elastic dipole is minus the formation energy's slope in the strain, with the atoms' chemical potentials fixed. The relaxation volume is that energy's slope in the pressure, where 1 Å³ is 6.24 meV/GPa. It's the crystal's change of volume at a fixed number of sites. An atom's listed neighbours are only its nearest, and may leave out bonds that are over about a tenth longer. A charged defect's values depend on where its electrons go, and have the Fermi level tied to the valence band's top unless they name the conduction band. Where a strain splits either edge, dipoles and slopes take its mean. The barrier is the saddle's energy over the lowest form's, which needn't lie beside it, and leaves out the defect's formation. The migration dipole is the saddle's less the mean over the lowest form's orientations, and a positive migration volume means that pressure raises the barrier. Under biaxial strain the crystal is a film on the named plane with a free face, and under uniaxial stress a bar along the named direction with free sides, both by linear elasticity. Slopes are for the printed orientation under each equivalent plane or direction. The series takes at each sign the one that lowers the energy most, as if the defect could turn, and does so for the form and the saddle separately, so it gives the easiest copy of this hop, which needn't be enough for long-range travel. The barrier's slopes hold only while a strain splits the lowest form's orientations by less than kT.", "notes": ["This charge needn't be the stable one at a given Fermi level."], "host_crystal": {"space_group": "F-43m", "a_b_c_Å": {"r²SCAN": [4.357, 4.357, 4.357], "HSE06": [4.349, 4.349, 4.349], "PBEsol": [4.356, 4.356, 4.356]}, "volume_per_atom_Å3": {"r²SCAN": 10.34, "HSE06": 10.28, "PBEsol": 10.33}, "bulk_modulus_GPa": {"r²SCAN": 226, "HSE06": 232, "PBEsol": 221}, "elastic_constants_in_r²SCAN_GPa": {"C11": 413, "C12": 133, "C44": 260}, "band_gap_eV": {"r²SCAN": 1.72, "HSE06": 2.22, "PBEsol": 1.24}, "gap_under_pressure_meV_per_GPa": {"r²SCAN": -2.8, "HSE06": -2.6, "PBEsol": -4.0}}, "lowest_form": {"charge": 4, "net_spin_μB": 0, "structure_in_r²SCAN": {"point_group_within_0.04_Å": "-43m", "in_words": "One Ti lies between the sites, with 4 C at 1.92 Å and 6 Si at 2.43 Å.", "nearest_atoms_Å": ["Ti 0.00 0.00 0.00", "C -1.11 -1.11 -1.11", "C 1.11 1.11 -1.11", "C 1.11 -1.11 1.11", "C -1.11 1.11 1.11", "Si 0.00 0.00 2.43", "Si 0.00 0.00 -2.43", "Si 0.00 -2.43 0.00", "Si 2.43 0.00 0.00", "Si -2.43 0.00 0.00", "Si 0.00 2.43 0.00"]}, "Bader_charges_and_volumes_in_r²SCAN": "Ti +1.55 e and 7.2 Å³; the perfect host's C -2.89 e and 16.4 Å³; the perfect host's Si +2.89 e and 4.2 Å³", "elastic_dipole_eV": {"r²SCAN": [24.4, 24.4, 24.4, 0.0, 0.0, 0.0], "HSE06": [23.6, 23.6, 23.6, 0.0, 0.0, 0.0], "PBEsol": [23.3, 23.3, 23.3, 0.0, 0.0, 0.0]}, "relaxation_volume_Å3": {"r²SCAN": 17.3, "HSE06": 16.3, "PBEsol": 16.8}, "relaxation_volume_with_the_Fermi_level_at_the_conduction_band_Å3": {"r²SCAN": 15.5, "HSE06": 14.7, "PBEsol": 14.3}}, "saddle": {"charge": 4, "net_spin_μB": 0, "structure_in_r²SCAN": {"point_group_within_0.04_Å": "3m", "in_words": "One Ti lies between the sites, with 3 C at 1.93 Å and 3 Si at 2.24 Å. The host's other largest moves are Si by 0.44 Å, Si by 0.44 Å and Si by 0.44 Å.", "nearest_atoms_Å": ["Ti 0.00 0.00 0.00", "C -0.59 -0.59 -1.74", "C 1.74 -0.59 0.59", "C -0.59 1.74 0.59", "Si 0.65 0.65 2.05", "Si 0.65 -2.05 -0.65", "Si -2.05 0.65 -0.65"]}, "Bader_charges_and_volumes_in_r²SCAN": "Ti +1.53 e and 7.7 Å³", "elastic_dipole_eV": {"r²SCAN": [25.2, 25.2, 25.2, 8.6, 8.6, -8.6], "HSE06": [24.3, 24.3, 24.3, 8.5, 8.5, -8.5], "PBEsol": [24.0, 24.0, 24.0, 8.2, 8.2, -8.2]}, "relaxation_volume_Å3": {"r²SCAN": 17.8, "HSE06": 16.7, "PBEsol": 17.3}, "relaxation_volume_with_the_Fermi_level_at_the_conduction_band_Å3": {"r²SCAN": 16.0, "HSE06": 15.1, "PBEsol": 14.8}}, "hop": {"largest_moves_between_its_ends": "Ti by (-0.9, -0.9, 0.9) Å", "barrier_eV": {"r²SCAN": 3.48, "HSE06": 3.65, "PBEsol": 3.4}, "migration_dipole_eV": {"r²SCAN": [0.8, 0.8, 0.8, 8.6, 8.6, -8.6], "HSE06": [0.7, 0.7, 0.7, 8.5, 8.5, -8.5], "PBEsol": [0.7, 0.7, 0.7, 8.2, 8.2, -8.2]}, "migration_volume_Å3": {"r²SCAN": 0.6, "HSE06": 0.5, "PBEsol": 0.5}, "slopes_of_the_barrier": {"meV_per_%_of_biaxial_strain": {"(0 0 1), (0 1 0), (1 0 0)": {"r²SCAN": -11, "HSE06": -9, "PBEsol": -9}}, "meV_per_%_of_strain_under_uniaxial_stress": {"[1 1 0], [1 0 -1], [0 1 -1]": {"r²SCAN": 75, "HSE06": 75, "PBEsol": 72}, "[1 -1 0], [0 1 1], [1 0 1]": {"r²SCAN": -86, "HSE06": -85, "PBEsol": -82}}}, "classical_rates_with_an_assumed_prefactor_of_1e13_per_s": {"at_400_°C": {"log10_of_hops_per_s": {"r²SCAN": -13.1, "HSE06": -14.3, "PBEsol": -12.5}, "factor_at_1_GPa_of_pressure": {"r²SCAN": 0.94, "HSE06": 0.95, "PBEsol": 0.95}, "range_of_the_methods_in_decades": 1.9}, "at_1000_°C": {"log10_of_hops_per_s": {"r²SCAN": -0.8, "HSE06": -1.5, "PBEsol": -0.5}, "factor_at_1_GPa_of_pressure": {"r²SCAN": 0.97, "HSE06": 0.97, "PBEsol": 0.97}, "range_of_the_methods_in_decades": 1.0}}}, "agreement_of_the_methods": "Each of the defect's volumes and slopes has 3 methods. Of the 8 that aren't close to zero, they agree on every sign, and their range is a median 7% of the largest size.", "series_in_r²SCAN": {"hydrostatic_pressure": {"volume_change_%": [-1.5, 0.0, 1.5], "pressure_GPa": [3.5, 0.0, -3.29], "lowest_form": {"mean_distance_from_Ti_to_its_4_nearest_C_Å": [1.917, 1.924, 1.932]}, "saddle": {"mean_distance_from_Ti_to_its_3_nearest_C_Å": [1.921, 1.929, 1.937]}, "barrier_eV": [3.495, 3.483, 3.47]}, "biaxial_strain_on_(0 0 1)_unless_another_is_named": {"strain_%": [-2.0, -1.0, 0.0, 1.0, 2.0], "stress_GPa": [-9.86, -4.76, 0.0, 4.44, 8.59], "volume_change_per_unit_strain": 1.35, "lowest_form": {"mean_distance_from_Ti_to_its_4_nearest_C_Å": [1.911, 1.917, 1.924, 1.931, 1.938]}, "saddle": {"mean_distance_from_Ti_to_its_3_nearest_C_Å": [1.915, 1.921, 1.929, 1.936, 1.944]}, "barrier_eV": [3.473, 3.487, 3.483, 3.465, 3.431]}, "uniaxial_stress_along_[1 1 0]_unless_another_is_named": {"strain_%": [-1.0, 0.0, 1.0], "stress_GPa": [-5.02, 0.0, 4.75], "volume_change_per_unit_strain": 0.72, "lowest_form": {"mean_distance_from_Ti_to_its_4_nearest_C_Å": [1.921, 1.924, 1.928]}, "saddle": {"direction": ["[1 1 0]", null, "[1 -1 0]"], "mean_distance_from_Ti_to_its_3_nearest_C_Å": [1.927, 1.929, 1.936]}, "barrier_eV": [3.403, 3.483, 3.392]}}, "run_times": ["r²SCAN relaxation and search for lower states of the perfect supercell, in the DFT code (256 atoms): 128 s on 8 vCPUs (AMD EPYC).", "r²SCAN relaxation and search for lower states, in the DFT code (257 atoms): 659 s on 8 vCPUs (Intel Xeon).", "r²SCAN relaxations and searches for lower states under strain of the perfect supercell, in the DFT code, 4 runs (256 atoms): 185 to 391 s each on 8 vCPUs (AMD EPYC).", "r²SCAN relaxations and searches for lower states under strain, in the DFT code (257 atoms): 1,901 s on 8 vCPUs (AMD EPYC).", "r²SCAN saddle search and search for lower states, in the DFT code (257 atoms): 697 s on 8 vCPUs (AMD EPYC).", "r²SCAN saddle searches and searches for lower states under strain, in the DFT code (257 atoms): 2,221 s on 8 vCPUs (AMD EPYC).", "HSE06 relaxation and search for lower states of the perfect supercell, in the DFT code (256 atoms): 32 s on one H200.", "HSE06 relaxation and search for lower states, in the DFT code (257 atoms): 1,732 s on 16 vCPUs (AMD EPYC 9755).", "HSE06 saddle search and search for lower states, in the DFT code (257 atoms): 790 s on 16 vCPUs (AMD EPYC).", "PBEsol relaxation and search for lower states of the perfect supercell, in the DFT code (256 atoms): 73 s on 8 vCPUs (AMD EPYC).", "PBEsol relaxation and search for lower states, in the DFT code (257 atoms): 220 s on 8 vCPUs (Intel Xeon).", "PBEsol saddle search and search for lower states, in the DFT code (257 atoms): 256 s on 8 vCPUs (Intel Xeon)."]}